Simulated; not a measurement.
{"formula": "Cu2As2O7", "space_group": "C2/c", "property": "lattice thermal conductivity", "of": {"temperature_K": 600}, "method": {"name": "the phonons' Boltzmann equation with three-phonon, four-phonon and isotope scattering but none by spins, and wave-like tunnelling between branches, on forces from r²SCAN", "program": "The DFT code, phono3py 4.13 and FourPhonon 1.3, with our own scripts for the force constants", "known_error": "In our tests near 300 K, some in PBEsol, crystals that were too anharmonic for this method or had imaginary modes came out at 0.3 to 4 times the measured value."}, "notes": ["The forces are those of the antiferromagnetic state that was calculated, at 0 K. Heat that the spins carry is left out, and so is their scattering of phonons. That scattering would lower the lattice's part, above all where the spins are disordered. In our test at 300 K, MnF₂, MnO and MnTe, and NiO and Fe₂O₃ with a U, came out at 0.7 to 1.4 times their measured conductivities, but Cr₂O₃ at 3.4 times.", "An element's sites are numbered in the order in which the structure lists them.", "Wavevectors q are in the reciprocal axes of the conventional cell. After ≡ comes the shortest equivalent one.", "The remaining notes are on the crystal's structure and ground state.", "r²SCAN can choose the wrong magnetic order, or give one to a crystal that really has none."], "caution": "Some of these results are doubtful; see the notes after them.", "structure": {"cell": {"a": 7.385, "b": 8.224, "c": 9.829, "beta": 112.04}, "sites": [["Cu", "8f", 0.0333, 0.1836, 0.49], ["As", "8f", 0.1945, 0.4854, 0.7062], ["O", "4e", 0, 0.5849, 0.25], ["O", "8f", 0.1136, -0.0001, 0.6306], ["O", "8f", 0.1575, 0.3413, 0.1151], ["O", "8f", 0.2322, 0.3312, 0.6086]], "relaxed_in": "r²SCAN", "starting_structure": "a measured one from the Crystallography Open Database"}, "values": {"conductivity_W_per_m_K": null}, "ground_state": {"method": "r²SCAN", "program": "dft", "energy_above_hull_meV_per_atom": 1, "magnetic_order": "antiferromagnetic"}, "notes_on_the_results": {"notes": ["The conductivity isn't settled, since the calculation gives its phonons a mean width of 14.1% of their frequencies, which is too wide for the method, whose limit is 8%. That width may be the method's error, since the crystal has stiff bonds, with phonons up to 960 cm⁻¹, and where such bonds swing, as in a molecular ion, this method can overstate four-phonon scattering. Without four-phonon scattering, whose calculated rates are unsure once they are so high, the mean width would be 6.7%. The fitted force constants give no imaginary phonon.", "The solution itself came to 1.33 W/(m K), as a mean over directions. That and the figures below may be far off, and count as no values. In our tests, crystals that were too anharmonic mostly came out at 0.4 to 0.9 times their measured conductivities, but CuI at 4 times. The force constants were fitted to the forces in 36 randomly displaced supercells, with Born charges found by perturbation theory with PBEsol+U, on the crystal as relaxed in that, with a U of 7 eV on Cu.", "By direction, the solution came to 1.04 W/(m K) along a, 1.46 along b and 1.25 along c, and its principal values are 0.92, 1.46 and 1.61. The lowest lies 24° from a.", "The heat capacity is 2.99 MJ/(m³ K). In displacements as large as classical thermal motion's, the cubic forces are 23% of the harmonic ones. The strongest bonds set that figure, which says little of a loosely held atom. Over all the modes, most of which carry little heat, the phonons' widths are on average 14.1% of their frequencies, and would be 6.7% without four-phonon scattering. Four-phonon collisions make 40% of the scattering of those that carry the heat.", "Half of the heat is carried by phonons below 47 cm⁻¹, and nine tenths below 304, in a spectrum that reaches 960 and whose widest gap runs from 551 to 755. Half is carried by free paths of over 3.7 nm, in modes that hold 0.55% of the heat capacity. Half is carried by phonons that are faster than 2.4 km/s, and half by those that live longer than 1.6 ps. These medians follow whichever modes still carry the heat, so more scattering can raise them.", "By frequency, in steps of 100 cm⁻¹ from zero, the shares of the heat are 65, 17, 8, 3, 2 and 2%, with 4% above 600. By branch, counted from the lowest at each wavevector, the first 6 carry 24, 28, 7, 1, 1 and 1%, and the other 60 together 37%.", "These are the 8 modes with the largest shares of the heat on this mesh of 250 wavevectors, each with its number of equivalent wavevectors, its frequency, speed and lifetime, and their joint share: branch 1 at q = (0, 0, 1/5), ×2, 20 cm⁻¹, 3.0 km/s, 21 ps, 6.1%; branch 2 at q = (0, 0, 1/5), ×2, 27 cm⁻¹, 3.7 km/s, 13 ps, 5.5%; branch 2 at q = (1/5, 1/5, −1/5), ×4, 37 cm⁻¹, 3.4 km/s, 5.0 ps, 3.9%; branch 2 at q = (1/5, 0, −1/5), ×2, 20 cm⁻¹, 2.2 km/s, 17 ps, 3.4%; branch 2 at q = (1/5, 0, 0), ×2, 29 cm⁻¹, 3.5 km/s, 6.4 ps, 3.2%; branch 1 at q = (1/5, 0, 0), ×2, 28 cm⁻¹, 3.2 km/s, 7.3 ps, 3.1%; branch 2 at q = (0, 1/5, 0), ×2, 32 cm⁻¹, 3.9 km/s, 4.1 ps, 2.3%; branch 2 at q = (1/5, 1/5, 0), ×4, 40 cm⁻¹, 3.1 km/s, 3.3 ps, 2.1%. The modes nearest Γ also stand for the longer waves that the mesh misses, so their shares, and those of the lowest frequencies, depend on the mesh. The four-phonon rates are sampled at random, so the lifetime and share of a mode that is scattered mostly that way can be far off.", "It would be 46% higher without four-phonon scattering, the same with one isotope of each element, and the same by relaxation times, which treat every collision as resisting the flow. Tunnelling between modes gives 57% of it, or 0.75 W/(m K), which is left out of the shares of the heat above. Our own correction for the longest sound waves, which phono3py's mesh samples poorly, gives 7% of the conductivity. In grains of 100 nm, whose walls scatter every phonon, it is 1.26 W/(m K), or 95% as much. Of the heat in those grains, tunnelling aside, half is carried below 57 cm⁻¹ and nine tenths below 339, and the lowest three branches carry 54%. With the bulk crystal's tunnelling, the conductivity within such a grain is 0.96 W/(m K) along a, 1.43 along b and 1.14 along c. Tunnelling isn't calculated again for the mean values without four-phonon scattering, with one isotope of each element and in grains, but is held at 0.75 W/(m K).", "By the fitted force constants, the lowest optical mode at Γ is 65 cm⁻¹, with 72% of its kinetic energy on O (38% on O3 and 27% on O4) and 22% on As; and the lowest mode of the waves that double the cell, at the zone-boundary point q = (1, 0, 0) ≡ (0, 1, 0), is 45 cm⁻¹, with 50% of its kinetic energy on O (16% on O3 and 14% on O2), 34% on Cu and 16% on As.", "At 600 K its phonons are strongly damped. Heat then also shifts their frequencies, which is left out, and can change the value by a third or more. The widths and the four-phonon share may be too high, and the conductivity too low, since the crystal has stiff bonds, with phonons up to 960 cm⁻¹, and where such bonds swing, as in a molecular ion, this method can overstate four-phonon scattering.", "A separate calculation of its harmonic spectrum, by frozen waves, found no imaginary mode at its own wavevectors.", "The remaining notes are on the crystal's structure and ground state.", "Without a U, the gap in r²SCAN of a compound with moments on an open d shell can be several times too narrow."]}, "run_times": {"this_property": ["Drawing of randomly displaced supercells: 3 s on 4 vCPUs (Intel Xeon).", "r²SCAN single point, 40 runs (spin-polarised): from 46 s (132 atoms, 4 k-points) to 7.0 min (220 atoms, 2×2×2 k-mesh) on 16 vCPUs, summing to 90 min.", "PBEsol+U single point, 3 runs (44 atoms, spin-polarised): from 13 s (3×3×3 k-mesh) to 32 s (72 k-points) on 16 vCPUs (AMD EPYC), summing to 64 s.", "PBEsol+U search for the lowest filling of the orbitals (44 atoms, 6 k-points, spin-polarised, light settings): 79 s on 4 vCPUs (AMD EPYC).", "PBEsol+U relaxation (44 atoms, 3×3×3 k-mesh, spin-polarised, 7 steps): 29 s on 16 vCPUs (AMD EPYC).", "PBEsol+U single point with band energies, 3 runs (44 atoms, 72 k-points, spin-polarised): from 61 s (bands at 88 k-points) to 90 s (bands at 87 k-points) on 16 vCPUs (AMD EPYC), summing to 3.6 min.", "PBEsol+U DFPT permittivity and Born charges with their ground state (44 atoms, 30 k-points, 48-point k-mesh for the field's response in a reduced basis, spin-polarised): 11 min on 32 vCPUs (AMD EPYC).", "phono3py and FourPhonon, phonon Boltzmann transport with three-phonon scattering and randomly sampled four-phonon processes, after a fit of force constants to given forces (22 atoms, 250 three-phonon q-points): 5.4 min on 16 vCPUs (AMD EPYC).", "Together these used 33 vCPU-hours."]}}